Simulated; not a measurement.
{"formula": "Fe2Ni3Ir2", "space_group": "C2/m", "property": "Bader charges", "method": {"name": "r²SCAN, with Bader's analysis of the density", "program": "our DFT code", "known_error": "In our tests on over 100 crystals, our DFT code's and VASP's mean charges of an element differed by 0.01 e in the median, and by about 0.3 e at most, in perchlorates, where our DFT code's match a calculation with all the electrons."}, "notes": ["A Bader charge is not an oxidation state: in a salt it's usually smaller, and in an alloy it also counts how the atoms share the space.", "Our own script averages the atoms' charges, and gives any maximum of the density on a bond between two like atoms of a non-metal or metalloid to those atoms.", "Electrons between the atoms, as in an electride, count as an atom's unless the density has a maximum there.", "The values leave out spin–orbit coupling.", "The remaining notes are on the crystal's structure and ground state.", "r²SCAN puts the magnetic metals Cr, Fe and Co too low in energy beside many of their compounds, so one that has been made can seem unstable, most of all where that element is among its competing phases.", "r²SCAN can give a metal moments that are too large, or that the real one lacks, and can choose the wrong order."], "structure": {"cell": {"a": 8.29, "b": 3.606, "c": 5.762, "beta": 98.18}, "sites": [["Fe", "4i", 0.4266, 0, 0.2717], ["Ni", "2a", 0, 0, 0], ["Ni", "4i", 0.2888, 0, 0.8674], ["Ir", "4i", 0.1408, 0, 0.4224]], "relaxed_in": "r²SCAN", "starting_structure": "a calculated one from the Alexandria database"}, "values": {"mean_charges_e": {"Fe": 0.63, "Ni": -0.01, "Ir": -0.61}, "mean_basin_volumes_Å3": {"Fe": 9.8, "Ni": 11.0, "Ir": 16.3}}, "ground_state": {"method": "r²SCAN", "program": "our DFT code", "energy_above_hull_meV_per_atom": 81, "magnetic_order": "ferromagnetic"}, "run_times": {"this_property": ["Our DFT code, r²SCAN single point with Bader charges (7 atoms, 1,120 k-points, spin-polarised): 58 s on 16 vCPUs (AMD EPYC)."]}}